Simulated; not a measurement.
{"formula": "Cs2Ag2TiS4", "space_group": "P4_2/mcm", "property": "relaxed structure and ground state", "method": {"name": "RPBE", "program": "dft", "in_general": "The crystal is relaxed with density functional theory in a plane-wave PAW code, using RPBE, a GGA functional, with spin. DFT starts from a learned potential's guess (PET-MAD or PET-OMat) where that lies near the starting structure, and from the starting structure too where the guess goes far. A few collinear magnetic orders are tried wherever a moment survives, and the relaxation keeps the starting symmetry unless such an order lowers it. All this is at 0 K, for perfectly ordered crystals, without zero-point energy, spin–orbit coupling, a Hubbard U or long-range dispersion forces."}, "structure": {"cell": {"a": 6.251, "c": 14.459}, "sites": [["Cs", "4i", 0.2592, 0.2592, 0], ["Ag", "4e", 0, 0.5, 0.25], ["Ti", "2b", 0, 0, 0.25], ["S", "8o", 0.2103, 0.2103, 0.3457]], "relaxed_in": "RPBE", "starting_structure": "a measured one from the Crystallography Open Database", "before_relaxation": {"space_group": "P4_2/mcm", "cell": {"a": 6.024, "c": 13.566}, "sites": [["Cs", "4i", 0.2714, 0.2714, 0], ["Ag", "4e", 0, 0.5, 0.25], ["Ti", "2b", 0, 0, 0.25], ["S", "8o", 0.2148, 0.2148, 0.3519]]}}, "values": {"volume_Å3_per_atom": 31.39, "density_g_per_cm3": 3.87, "formation_energy_eV_per_atom": -0.992, "band_gap_eV": 1.77, "least_direct_gap_eV": 1.92, "magnetic_order": "none"}, "measured": ["Measured at 153 K: a = 6.024 Å and c = 13.566 Å (Huang and Ibers, Inorganic Chemistry, 2001; COD 4319682). The relaxed volume is 14.8% larger. In the measured cell, the relaxed fractional coordinates put every atom within 0.11 Å of its measured place."], "notes_on_the_results": {"notes": ["Relaxed Cs₂Ag₂TiS₄: space group P4_2/mcm, 18 atoms in the primitive cell, 31.39 Å³ per atom, 3.87 g/cm³", "Neighbours: Cs has 8 S (4 at 3.70 and 4 at 4.01 Å) [CsS₈ cube]. Ag has 4 S at 2.63 Å and 2 Ti at 3.13 Å [AgS₄ tetrahedron, angles 93 to 120°]. Ti has 4 S at 2.32 Å and 4 Ag at 3.13 Å [TiS₄ tetrahedron]. S has 1 Ti at 2.32 Å, 2 Ag at 2.63 Å and 4 Cs (2 at 3.70 and 2 at 4.01 Å).", "Formation energy: −0.992 eV per atom, from bcc Cs (space group Im-3m), fcc Ag (space group Fm-3m), hcp Ti (space group P6_3/mmc) and orthorhombic S₈ (space group Fddd).", "Magnetism: no moments survive from a start with parallel spins.", "Band gap (RPBE): 1.77 eV, indirect, from M to Γ. The least direct gap is 1.92 eV, at M."]}, "run_times": {"this_calculation": ["RPBE single point, 2 runs (18 atoms): 10 s (18 k-points, spin-polarised) and 11 s (72 k-points) on 4 vCPUs (AMD EPYC).", "RPBE relaxation (18 atoms, 18 k-points, 6 steps): 12 s on 4 vCPUs (AMD EPYC).", "RPBE single point with band energies, 2 runs (18 atoms, 16 k-points): 8 s (bands at 11 k-points) and 13 s (bands at 30 k-points) on 4 vCPUs (AMD EPYC).", "Together these used 3.6 vCPU-minutes."]}}